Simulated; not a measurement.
{"formula": "ZrSnS3", "space_group": "Pnma", "property": "point defect", "of": {"defect": "Sn on S's site", "site": ["S", "4c", 0.2719, 0.25, 0.2167]}, "method": {"name": "r²SCAN+rVV10 supercell at one k-point, searched from several starting structures in PBEsol, corrected for its size, and set against HSE06's band edges", "program": "VASP 6.6.1, with our DFT code for the band edges and the permittivity, and pydefect 0.10.1 for the correction"}, "notes": ["Charges from +4 to −2 were calculated, in a supercell of 60 atoms whose images lie 10.0 Å apart. There, at one mean-value k-point, away from Γ, VASP relaxed 25 defect structures with PBEsol, and then, with r²SCAN+rVV10, the best at each charge that the defect held. A relaxation stops, often at its first step in the second functional, once it is predicted to gain under 4 meV more in the first or 8 meV in the second, and that gain is counted. One that runs out of steps may have up to 50 meV left. The size correction (after Kumagai and Oba) uses a static permittivity of 16 to 31 by axis. Of three sites it is on the one that is lowest at a charge of −2, by 0.01 and 1.08 eV in PBEsol. Its other charges were started only there, and on another site its levels may differ.", "The remaining notes are on the crystal's structure and ground state.", "The gap in r²SCAN+rVV10 is typically 20 to 30% too narrow, by our tests."], "caution": "Some of these results are doubtful; see the notes after them.", "values": {"stable_charges": null, "transition_levels": null, "formation_energy_with_fermi_level_at_valence_band_top_eV": null, "formation_energy_with_fermi_level_in_mid_gap_eV": null}, "structure": {"cell": {"a": 9.303, "b": 3.728, "c": 13.83}, "sites": [["Zr", "4c", 0.1622, 0.25, 0.0484], ["Sn", "4c", 0.0445, 0.25, 0.6715], ["S", "4c", 0.0113, 0.25, 0.8921], ["S", "4c", 0.1702, 0.25, 0.4928], ["S", "4c", 0.2719, 0.25, 0.2167]], "relaxed_in": "r²SCAN+rVV10", "starting_structure": "a measured one from the Crystallography Open Database"}, "ground_state": {"method": "r²SCAN+rVV10", "program": "our DFT code", "energy_above_hull_meV_per_atom": 0, "magnetic_order": "none"}, "notes_on_the_results": {"notes": ["The band edges are HSE06's, by our DFT code, 1.5 eV apart. Aligned by the mean electrostatic potential, HSE06's valence-band top lies 0.20 eV below r²SCAN+rVV10's, and its conduction-band bottom 0.20 eV above r²SCAN+rVV10's, whose gap is 1.13 eV with the supercell's settings. These values leave out spin–orbit coupling, which hardly changes the ground state's gap. Unless it is said below, a deep level stays put while those edges move, so its depth changes by that edge's shift.", "The defect's levels aren't settled, since at a charge of +2 the whole cell rearranged. Started from the same rearrangement, the perfect supercell gains nothing that matters in PBEsol, so the rearrangement is the defect's own, and reaches too far for this cell.", "The study goes on without counting those runs of the defect, so none of the numbers below is settled. As the Fermi level rises through the gap, the defect's charge goes from +4 to +3, then +2, then −1. (+4/+3) lies 0.65 eV above the valence-band top and 0.88 eV below the conduction-band bottom. (+3/+2) lies 0.81 eV above the valence-band top and 0.72 eV below the conduction-band bottom. (+2/−1) lies 1.07 eV above the valence-band top and 0.46 eV below the conduction-band bottom. It takes more than one electron at once (negative U), and there the charge +1 lies 0.15 eV higher and 0 lies 0.02 eV higher.", "At a charge of −1, with one unpaired electron and 73% of the atoms' spin on one Sn and one Zr, it has 1 Zr at 2.89 Å, 4 Sn at 2.95 to 3.39 Å and 1 S at 3.39 Å, where S had 1 Zr at 2.54 Å and 2 Sn at 2.60 Å, and lies 0.6 Å off the site. At a charge of +2, it has 3 S at 2.66 to 3.25 Å and 1 Sn at 3.23 Å, where S had 1 Zr at 2.54 Å and 2 Sn at 2.60 Å (of which 1 Zr is now 3.72 Å away and 1 Sn is now 3.58 Å away), and lies 1.3 Å off the site, and one Sn atom has moved 0.8 Å away from the defect's site. At a charge of +3, with one unpaired electron and 41% of the atoms' spin on two Sn, it has 3 S at 2.64 to 3.16 Å and 1 Sn at 3.21 Å, where S had 1 Zr at 2.54 Å and 2 Sn at 2.60 Å (of which 1 Zr is now 3.89 Å away and 2 Sn are now 3.41 to 3.68 Å away), and lies 1.5 Å off the site, and one Sn atom has moved 0.9 Å away from the defect's site. At a charge of +4, it has 3 S at 2.65 to 2.83 Å and 1 Sn at 3.10 Å, where S had 1 Zr at 2.54 Å and 2 Sn at 2.60 Å (of which 1 Zr is now 4.03 Å away and 2 Sn are now 3.53 to 4.40 Å away), and lies 1.5 Å off the site, and 2 Sn atoms have moved 0.6 to 0.8 Å away from the defect's site.", "Formation energy, not settled: 1.71 eV with the Fermi level in mid-gap (−1.22 eV at the valence-band top and 1.92 eV at the conduction-band bottom), under the conditions of growth that favour the defect most, with chemical potentials, counted from the elements at 0 K, of 0.00 eV for Sn and −1.12 eV for S, in equilibrium with elemental Sn and solid ZrS₂ from the Materials Project. Under the conditions that favour it least, it costs 1.35 eV more. Where the energy is below zero, the defect would form until it had moved the Fermi level.", "At a charge of +2 the defect can capture a hole from the valence-band top, which frees 0.81 eV. Its luminescence isn't settled, since its levels aren't, so these numbers are only for information. The atoms then move, by 5.0 amu^½ Å in mass-weighted distance, and give 0.29 eV to phonons, so the emission peaks at 0.52 eV. Of that relaxation, 0.10 eV is the correction for the cell's size, mostly for the ions' polarisation beyond it. The motion and its forces are only those within the cell. By the forces that set off that motion, the phonons' mean energy is 18 meV, and so the Huang–Rhys factor is 16. That makes the band 0.17 eV wide at half its height in the cold, and 0.29 eV at 300 K. The two states' parabolas cross 0.23 eV up, which is the classical barrier to capture without light. Any error in HSE06's gap passes into these energies.", "At a charge of +2 at least one starting structure didn't settle, or rearranged the whole cell, and is left out.", "These further numbers aren't settled. Another state at a charge of +2 isn't counted, since the whole cell rearranged. If it is counted, then by r²SCAN+rVV10's own states, at +4, +3, +2, +1, 0, −1 and −2, (+3/+2) lies 0.73 eV above the valence-band top, and (+2/−1) lies 0.43 eV below the conduction-band bottom. The formation energy in mid-gap is then 1.68 eV, under the conditions of growth that favour the defect most.", "No charge more positive than +4 was calculated, though it may reach one, so a level may be missing, and the formation energy too high. Only the nearest neighbours are listed, so longer bonds may be left out."], "on_the_method": {"known_error": "This sort of defect wasn't checked systematically, but donors' levels deeper than 0.1 eV were 0.4 eV from measured ones on average, and anion vacancies' 0.6 eV; formation energies were 0.5 eV off for Schottky and Frenkel pairs, nearly all in halides, and a like calculation of neutral oxygen vacancies was 0.8 eV off."}}, "run_times": {"this_property": ["Our DFT code, r²SCAN single point, 2 runs (20 atoms): 8 s (20 k-points) and 48 s (84 k-points) on 4 vCPUs.", "Our DFT code, r²SCAN single point with band energies (20 atoms, 20 k-points, bands at 93 k-points): 15 s on 16 vCPUs (AMD EPYC).", "Our DFT code, r²SCAN single point with band energies (20 atoms, 20 k-points, bands at 14 k-points): 28 s on 4 vCPUs (Intel Xeon).", "Our DFT code, HSE06 single point with band energies (20 atoms, 32 k-points, bands at 3 k-points): 2.9 min on 32 vCPUs (AMD EPYC).", "Our DFT code, r²SCAN single point with band energies (20 atoms, 48 k-points, bands at 4 k-points): 16 s on 4 vCPUs (AMD EPYC).", "Our DFT code, r²SCAN DFPT Γ-point phonons, permittivity and Born charges with their ground state (20 atoms, 60 k-points, further k-points of its own for the field's response): 2.4 min on 16 vCPUs (AMD EPYC).", "pydefect, finite-size charge corrections, 32 runs: 2 to 5 s each on 4 vCPUs (AMD EPYC), summing to 79 s.", "Its runs, timed or not, include those on the perfect crystal, and any on an element, but not those behind its hull of competing phases."]}}